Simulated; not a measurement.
{"formula": "KTlMnBr4", "space_group": "P2_1/m", "property": "refractive index and optical absorption", "method": {"name": "r²SCAN+U+rVV10 by independent particles, moved to HSE06's gap, without excitons, local fields, phonons or spin–orbit coupling", "program": "dft", "known_error": "We have no test on magnets, and in our tests on 54 other crystals with direct gaps over 1.2 eV, it missed the refractive index measured below the gap by 3% on average."}, "notes": ["In a magnet one shift for all transitions is crude, and those within an ion's own shell, which colour many such crystals, are missing. If p, d or f levels of Tl form a band edge, spin–orbit coupling mixes them, which can brighten a weak or forbidden transition, though not one that parity forbids, and can shrink the spread between polarisations.", "Spin–orbit coupling, which is left out, narrows the band gap by an estimated 0.32 eV, and may move the onsets by as much.", "The onsets share the error of HSE06's gap. In our tests on 44 magnetic insulators of 3d metals, HSE06 missed the measured gap, mostly an edge of absorption, by 0.7 eV on average, and was usually too wide.", "The remaining notes are on the crystal's structure and ground state.", "In our tests on five chlorides and bromides, the gap in r²SCAN with a U was up to 1.5 eV too narrow.", "With spin–orbit coupling a gap in r²SCAN+U+rVV10 is usually too narrow, so it needn't be nearer the real one than the gap without.", "r²SCAN+U+rVV10 can choose the wrong magnetic order, or give one to a crystal that really has none."], "values": {"refractive_index_at_long_wavelengths": 1.87, "electronic_permittivity": 3.5, "refractive_index_at_589_nm": 1.92, "refractive_index_at_589_nm_by_polarisation": {"along b": 1.89, "nearly perpendicular to the bc plane": 1.92, "at 7° from c": 1.95}, "birefringence_at_long_wavelengths": 0.051, "birefringence_at_589_nm": 0.057, "abbe_number": 24, "onset_of_direct_absorption_at_1_per_μm_eV": 4.73, "onset_above_band_gap_eV": 0.08, "onset_of_direct_absorption_at_10_per_μm_eV": 4.87, "direct_absorption_at_589_nm_per_μm": 0, "efficiency_of_an_ideal_solar_cell_0.5_μm_thick_by_direct_absorption_percent": 0.0}, "structure": {"cell": {"a": 7.445, "b": 7.35, "c": 8.921, "beta": 108.1}, "sites": [["K", "2e", 0.2271, 0.25, 0.0583], ["Tl", "2e", 0.2566, 0.25, 0.5637], ["Mn", "2e", 0.7746, 0.25, 0.2], ["Br", "2e", 0.584, 0.25, 0.3848], ["Br", "2e", 0.5854, 0.25, 0.9142], ["Br", "4f", -0.0069, 0.0078, 0.7434]], "relaxed_in": "r²SCAN+U+rVV10 (U = 1.7 eV on Mn)", "starting_structure": "a calculated one from the Alexandria database"}, "ground_state": {"method": "r²SCAN+U+rVV10", "program": "dft", "energy_above_hull_meV_per_atom": 45, "magnetic_order": "antiferromagnetic"}, "notes_on_the_results": {"notes": ["Every transition is moved up by 0.57 eV, which makes the least direct gap 4.69 eV, as in HSE06. The band gap in HSE06 is 4.65 eV, and without phonons nothing is absorbed between the two.", "The transition across r²SCAN+U+rVV10's least direct gap is weak: its Kane energy 2|p|²/m is 0.85 eV, as a mean over polarisations. The first transition at that point whose mean Kane energy is 1 eV or more lies 0.06 eV higher.", "Some polarisation reaches 1 per μm at 4.70 eV, and at 4.81 eV all of them do, a spread of 0.11 eV. The first polarisation lies at 33° from c and the last at 11° from a, 87° apart.", "Up to 12 eV, the mean ε₂, smoothed by 0.1 eV, has peaks of 5.7 at 6.2 eV and 3.6 at 9.7 eV."]}, "run_times": {"this_property": ["HSE06 single point with band energies (28 atoms, 9 k-points, bands at 11 k-points, spin-polarised): 2.1 min on 32 vCPUs (Intel Xeon).", "r²SCAN+U+rVV10 single point with independent-particle optics (28 atoms, 45 k-points, 309 bands, k·p interpolation between the k-points, spin-polarised): 4.5 min on 16 vCPUs (Intel Xeon).", "r²SCAN+U+rVV10 single point with independent-particle optics (28 atoms, 45 k-points, 1 k-point for the optics, 95 empty bands, spin-polarised): 3.0 min on 16 vCPUs (Intel Xeon).", "Together these used 3.1 vCPU-hours."]}}